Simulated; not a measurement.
{"formula": "Y2RuGa3", "space_group": "P6_3/mmc", "property": "electric field gradients and quadrupole couplings", "method": {"name": "r²SCAN", "program": "dft", "known_error": "In our tests on 74 crystals, 83 quadrupole couplings of various elements lay typically 10% from the measured ones, and within 25% four times in five, though small ones can be far off."}, "notes": ["The gradients are for atoms at rest. Vzz is the tensor's principal value of largest size. A coupling is the size of eQVzz/h, for the isotope's tabulated quadrupole moment Q (Stone, IAEA, INDC(NDS)-0833, 2021)."], "caution": "Some of these results are doubtful; see the notes after them.", "structure": {"cell": {"a": 5.446, "c": 8.665}, "sites": [["Y", "4f", "1/3", "2/3", 0.0524], ["Ru", "2a", 0, 0, 0], ["Ga", "6h", 0.8361, 0.6722, 0.25]], "relaxed_in": "r²SCAN", "starting_structure": "a calculated one from the Alexandria database"}, "values": {"sites": {"Y": {"Vzz_1e21_V_per_m2": 6.38, "asymmetry": 0.0}, "Ru": {"Vzz_1e21_V_per_m2": 2.82, "asymmetry": 0.0, "isotope": "101Ru", "quadrupole_coupling_size_MHz": 31.3, "highest_NQR_line_MHz": 9.4}, "Ga": {"Vzz_1e21_V_per_m2": -8.93, "asymmetry": 0.15, "Vzz_axis": "along c", "isotope": "69Ga", "quadrupole_coupling_size_MHz": 36.9, "highest_NQR_line_MHz": 18.5}}}, "ground_state": {"method": "r²SCAN", "program": "dft", "energy_above_hull_meV_per_atom": 0, "magnetic_order": "none"}, "notes_on_the_results": {"notes": ["By Löwdin's projections, Ga's p orbital along the axis of Vzz holds 0.94 electrons, and the two across it 0.73 each on average. These counts move charge from anions to cations, so they compare only between sites with like neighbours, and to about 0.03 electron. In our tests such counts followed large changes of a gradient, but not always those of about 10%.", "At Y and Ru, a coarser mesh of k-points may change the gradient by up to a quarter, or by 0.04 × 10²¹ V/m² where it is small."]}, "run_times": {"this_property": ["r²SCAN single point with electric field gradients (12 atoms, 1,152 k-points): 10 s on 16 vCPUs (AMD EPYC).", "r²SCAN single point with electric field gradients (12 atoms, 486 k-points): 16 s on 4 vCPUs (AMD EPYC).", "r²SCAN single point (12 atoms, 486 k-points): 23 s on 4 vCPUs (AMD EPYC).", "Together these used 5.3 vCPU-minutes."]}}